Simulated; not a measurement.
{"formula": "NiBiSb", "space_group": "Pmn2_1", "property": "relaxed structure and formation energy", "method": {"name": "r²SCAN", "program": "dft", "known_error": "On compounds other than oxides and halides in our tests, it missed measured formation enthalpies by 0.06 eV per atom and volumes by 1.6% on average. Its competing phases and elements may have used any of our builds. Put on one zero, their energies agreed within 0.13 meV per atom in nine of ten, but about one magnetic run in fifty ended in another state."}, "notes": ["A learned potential took the relaxation's first steps, and DFT finished it. No distortion of lower symmetry was looked for, except any that an order of spins or orbitals brings, so the crystal may be unstable against one.", "The values with spin–orbit coupling rest on a further run, with no atom moved. All the others leave it out. In our tests on four compounds of Pb, formation energies lay 0.12 eV per atom below measured enthalpies on average without the coupling, and 0.03 below with it.", "The hull is built from a list of measured and predicted phases of these elements, in the same method. Most of those were relaxed by a learned potential and then loosely by DFT, which in a few left the potential's cell as it was.", "In our tests the cohesive energies of 22 transition metals missed by 0.4 eV per atom on average, and a compound carries its elements' errors in proportion.", "Without spin–orbit coupling, which lowers free atoms of Tl, Pb, Bi and Po, the cohesive energy is too high.", "The states at the Fermi level are averaged over about 0.1 eV."], "values": {"formation_energy_eV_per_atom": -0.086, "energy_above_hull_meV_per_atom": 83, "cohesive_energy_eV_per_atom": 3.25, "band_gap_eV": 0.0, "states_at_fermi_level_per_eV_per_atom": 0.46, "unenhanced_sommerfeld_coefficient_mJ_per_K2_per_mol_of_atoms": 1.08, "density_g_per_cm3": 9.57, "volume_Å3_per_atom": 22.52, "magnetic_order": "none", "formation_energy_with_spin_orbit_eV_per_atom": -0.059, "band_gap_with_spin_orbit_eV": 0.0, "states_at_fermi_level_with_spin_orbit_per_eV_per_atom": 0.48, "dimensions_of_bonding": 3, "is_polar": true, "nearest_neighbours_Å": {"Ni–Sb": 2.53, "Ni–Bi": 2.65}, "neighbours": {"Ni": "3 Sb (1 at 2.53 and 2 at 2.57 Å) and 3 Bi (1 at 2.65 and 2 at 2.68 Å)", "Bi": "3 Ni (1 at 2.65 and 2 at 2.68 Å) and 1 Sb at 3.00 Å", "Sb": "3 Ni (1 at 2.53 and 2 at 2.57 Å) and 1 Bi at 3.00 Å"}, "shortest_distances_of_other_pairs_Å": {"Sb–Sb": 3.79, "Bi–Bi": 3.79, "Ni–Ni": 3.92}, "lowest_mixture_of_other_formulas": [{"formula": "NiSb", "space_group": "P6_3/mmc", "share_of_atoms": 0.667, "formation_energy_eV_per_atom": -0.255, "structure_is_from": "the Materials Project"}, {"formula": "Bi", "share_of_atoms": 0.333}], "energy_above_that_mixture_meV_per_atom": 83}, "structure": {"cell": {"a": 3.916, "b": 5.333, "c": 6.468}, "sites": [["Ni", "2a", 0, 0.2305, 0], ["Bi", "2a", 0, 0.4711, 0.3592], ["Sb", "2a", 0, 0.0281, 0.6454]], "relaxed_in": "r²SCAN", "before_relaxation": {"source": "a calculated one from the Alexandria database", "space_group": "Pmn2_1", "cell": {"a": 3.903, "b": 5.433, "c": 6.519}, "sites": [["Ni", "2a", 0, 0.2294, 0], ["Bi", "2a", 0, 0.4699, 0.3584], ["Sb", "2a", 0, 0.0284, 0.6468]]}}, "notes_on_the_results": {"notes": ["The formation energy is relative to ferromagnetic fcc Ni, rhombohedral Bi and rhombohedral Sb.", "Another structure of this formula, one built by analogy with a form of PtBiSb, in space group P2_13, lies 47 meV per atom above the crystal.", "No lower state came from starting with parallel or opposed spins."]}, "run_times": {"relaxation_and_ground_state": ["The learned potential PET-OMat, first guess at the structure, which DFT may not use (6 atoms): 9 s on 4 vCPUs (AMD EPYC).", "r²SCAN single point, 11 runs: from 10 s (6 atoms, 240 k-points, light settings) to 31 s (12 atoms, 120 k-points, spin-polarised, light settings) on 4 vCPUs (AMD EPYC), summing to 3.6 min.", "r²SCAN single point, 2 runs (12 atoms, spin-polarised, light settings): 12 s (120 k-points) and 14 s (144 k-points) on 16 vCPUs (AMD EPYC).", "r²SCAN relaxation (6 atoms, 280 k-points, 7 steps): 32 s on 4 vCPUs (AMD EPYC).", "r²SCAN relaxation (6 atoms, 672 k-points, 6 steps): 15 s on 16 vCPUs (AMD EPYC).", "r²SCAN single point with band energies (6 atoms, 300 k-points, bands at 290 k-points): 12 s on 16 vCPUs (AMD EPYC).", "r²SCAN single point with density of states (6 atoms, 180 k-points, 1,440-point k-mesh for the density of states): 22 s on 4 vCPUs (AMD EPYC).", "r²SCAN+SOC single point with density of states (6 atoms, 180 k-points, 1,440-point k-mesh for the density of states): 31 s on 16 vCPUs (AMD EPYC).", "Together these used 41 vCPU-minutes."]}}